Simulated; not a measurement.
{"formula": "SrCa3Au", "space_group": "Cm", "property": "relaxed structure and formation energy", "method": {"name": "r²SCAN", "program": "dft", "known_error": "On alloys and other crystals with few anions or none in our tests, it missed measured formation enthalpies by 0.05 eV per atom and volumes by 1.5% on average. Its competing phases and elements may have used any of our builds. Put on one zero, their energies agreed within 0.13 meV per atom in nine of ten, but about one magnetic run in fifty ended in another state."}, "notes": ["A learned potential took the relaxation's first steps, and DFT finished it. No distortion of lower symmetry was looked for, except any that an order of spins or orbitals brings, so the crystal may be unstable against one.", "The values with spin–orbit coupling rest on a further run, with no atom moved and the spins started along c. All the others leave it out.", "The hull is built from a list of measured and predicted phases of these elements, in the same method. Most of those were relaxed by a learned potential and then loosely by DFT, which in a few left the potential's cell as it was.", "In our tests the cohesive energies of 22 transition metals missed by 0.4 eV per atom on average, and a compound carries its elements' errors in proportion.", "The states at the Fermi level are averaged over about 0.1 eV.", "A label such as Sr1 counts that element's sites, in the structure's order.", "The formation energy is relative to fcc Sr (ferromagnetic in r²SCAN, unlike the real metal; the moments lower that metal by about 8 meV per Sr atom), fcc Ca and fcc Au.", "Our list of phases has no other structure of this formula, so none was compared."], "caution": "Some of these results are doubtful; see the notes after them.", "structure": {"cell": {"a": 13.632, "b": 4.18, "c": 14.139, "beta": 112.7}, "sites": [["Sr", "2a", 0, 0, 0], ["Sr", "2a", 0.124, 0, 0.2881], ["Ca", "2a", 0.1318, 0, 0.6224], ["Ca", "2a", 0.2457, 0, 0.8949], ["Ca", "2a", 0.4427, 0, 0.3823], ["Ca", "2a", 0.4644, 0, 0.7561], ["Ca", "2a", 0.7874, 0, 0.1413], ["Ca", "2a", 0.808, 0, 0.5335], ["Au", "2a", 0.4455, 0, 0.1485], ["Au", "2a", 0.7989, 0, 0.7568]], "relaxed_in": "r²SCAN", "before_relaxation": {"source": "a calculated one from the Alexandria database", "space_group": "Cm", "cell": {"a": 13.568, "b": 4.197, "c": 14.05, "beta": 112.71}, "sites": [["Sr", "2a", 0, 0, 0], ["Sr", "2a", 0.1225, 0, 0.2926], ["Ca", "2a", 0.1291, 0, 0.6222], ["Ca", "2a", 0.2449, 0, 0.8996], ["Ca", "2a", 0.4404, 0, 0.3857], ["Ca", "2a", 0.4669, 0, 0.7564], ["Ca", "2a", 0.7826, 0, 0.1451], ["Ca", "2a", 0.8068, 0, 0.534], ["Au", "2a", 0.4428, 0, 0.1486], ["Au", "2a", 0.7973, 0, 0.7586]]}}, "values": {"formation_energy_eV_per_atom": -0.371, "energy_above_hull_meV_per_atom": 33, "cohesive_energy_eV_per_atom": 2.66, "band_gap_eV": 0.0, "states_at_fermi_level_per_eV_per_atom": 0.85, "unenhanced_sommerfeld_coefficient_mJ_per_K2_per_mol_of_atoms": 2.01, "density_g_per_cm3": 3.62, "volume_Å3_per_atom": 37.17, "magnetic_order": "ferromagnetic", "kind_of_order_is_decided_in_this_method": false, "net_moment_μB_per_formula_unit": 0.2, "formation_energy_with_spin_orbit_eV_per_atom": -0.378, "band_gap_with_spin_orbit_eV": 0.0, "dimensions_of_bonding": 3, "is_polar": true, "nearest_neighbours_Å": {"Ca–Au": 2.98, "Sr–Au": 3.24}, "neighbours": {"Sr1": "3 Au (2 at 3.25 and 1 at 3.47 Å), 3 Sr (1 at 3.76 and 2 at 4.18 Å) and 8 Ca at 3.82 to 4.20 Å", "Sr2": "2 Au at 3.24 Å (80° apart), 3 Sr (1 at 3.76 and 2 at 4.18 Å) and 8 Ca at 3.85 to 4.24 Å", "Ca1": "2 Au at 3.14 Å (84° apart) and 11 Ca at 3.56 to 4.19 Å", "Ca2": "3 Au (2 at 3.13 and 1 at 3.57 Å, the nearest two 84° apart), 8 Ca at 3.56 to 4.18 Å and 3 Sr (2 at 3.82 and 1 at 4.16 Å)", "Ca3": "1 Au at 3.32 Å, 3 Sr (2 at 3.85 and 1 at 4.02 Å) and 8 Ca at 3.86 to 4.18 Å", "Ca4": "2 Au at 3.08 Å (86° apart), 10 Ca at 3.69 to 4.19 Å and 2 Sr at 3.90 Å", "Ca5": "2 Au at 2.98 Å (89° apart), 6 Ca (2 at 3.86, 2 at 3.91 and 2 at 4.18 Å) and 6 Sr at 4.11 to 4.24 Å", "Ca6": "1 Au at 3.21 Å, 9 Ca at 3.69 to 4.18 Å and 2 Sr at 4.00 Å", "Au1": "4 Ca (2 at 2.98, 1 at 3.32 and 1 at 3.57 Å) and 4 Sr (2 at 3.24 and 2 at 3.25 Å)", "Au2": "7 Ca at 3.08 to 3.21 Å and 1 Sr at 3.47 Å"}, "lowest_mixture_of_other_formulas": [{"formula": "Ca5Au2", "space_group": "C2/c", "share_of_atoms": 0.7, "formation_energy_eV_per_atom": -0.573, "structure_is_from": "the Materials Project"}, {"formula": "Sr2Ca", "space_group": "P-3m1", "share_of_atoms": 0.3, "formation_energy_eV_per_atom": -0.01, "structure_is_from": "our own calculations"}], "energy_above_that_mixture_meV_per_atom": 33}, "notes_on_the_results": {"notes": ["A rougher run with slight opposed spins ended close enough in energy to parallel spins that those may not be the lowest, so the kind of order isn't decided.", "The relaxed crystal is itself among the listed phases, one from Alexandria.", "DFT often gives a metal weak moments that the real one lacks, so this one's may not be real.", "Its states at the Fermi level have no value with spin–orbit coupling, since the ground state and the further runs with it and without it don't all have the same net moment, which may or may not be the coupling's doing."]}, "run_times": {"relaxation_and_ground_state": ["The learned potential PET-MAD, first guess at the structure, which DFT may not use (10 atoms): 12 s on 4 vCPUs (Intel Xeon).", "r²SCAN single point, 2 runs (10 atoms): 22 s (120 k-points, light settings) and 1.8 min (36 k-points, spin-polarised) on 4 vCPUs (AMD EPYC).", "r²SCAN single point, 11 runs (10 atoms, 120 k-points, spin-polarised, light settings): 33 to 59 s each on 16 vCPUs (AMD EPYC), summing to 8.3 min.", "r²SCAN relaxation, 4 runs (10 atoms): from 49 s (288 k-points, 6 steps) to 4.1 min (288 k-points, spin-polarised, 5 steps) on 16 vCPUs (AMD EPYC), summing to 13 min.", "r²SCAN single point with band energies (10 atoms, 288 k-points, bands at 177 k-points, spin-polarised): 2.4 min on 16 vCPUs (AMD EPYC).", "r²SCAN single point with density of states (10 atoms, 64 k-points, 512-point k-mesh for the density of states, spin-polarised): 51 s on 16 vCPUs (AMD EPYC).", "r²SCAN+SOC single point with density of states (10 atoms, 64 k-points, 512-point k-mesh for the density of states): 3.3 min on 16 vCPUs (AMD EPYC).", "Together these used 7.5 vCPU-hours."]}}